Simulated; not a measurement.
{"property": "formation energy and charge levels of a defect in a 2D semiconductor or insulator", "host": "monolayer WS₂ (2H)", "formula": "WS2", "defect": "Ag on a site of S", "symbol": "Ag_S", "series": ["Atoms on a site of S, in monolayer WS₂, with what is put in changing", "Monolayers with Ag on the site of an anion, with the host changing"], "method": "Plane-wave PAW DFT in our DFT code, on a free-standing monolayer that repeats only in its plane, with no symmetry and no vibrations. r²SCAN+rVV10 made 54 rough relaxations in a cell of 48 sites at one k-point, from different sites, remade bonds, random moves and net spins, and from the lowest neutral shapes among 120 relaxations in the learned potential PET-MAD and in another. r²SCAN+rVV10 relaxed the lowest few at each charge in the main cell of 108 sites at Γ, and HSE06, which has no dispersion here, relaxed the lowest few of those, and each charge's shape at the next. r²SCAN+rVV10 also tried HSE06's lowest. rev-vdW-DF2 relaxed only r²SCAN+rVV10's lowest, or failing that HSE06's. Each of these three functionals has its own lattice, which is held. Forces were brought under 0.025 eV/Å. The charges from −2 to +2 were tried. The screened hybrid is a single point on HSE06's structure. It is r²SCAN with a share of exact exchange that follows the sheet's calculated screening, from 7% at short range to 100% at long range. Spin–orbit coupling is only in the values that name it, which are single points with any moment along the normal. Each listed charge's lowest state in the main cell was tested by our DFT code's search for lower electronic states. A charged cell is corrected to a lone defect by our own form of the dielectric-slab correction (after Komsa and others, Phys. Rev. X 4, 031044), with r²SCAN+rVV10's static polarisabilities and the far atoms' potentials.", "lab_check_and_known_error": "This kind missed its lab check for levels, sites and ionisation energies, and passed it for the type of doping. The levels were measured by tunnelling in Mo and W dichalcogenides on substrates, while these sheets are free, and are themselves uncertain by 0.1 to 0.35 eV. With spin–orbit shifts added, HSE06's one-electron levels missed 21 measured depths by 0.30 eV on average (14% of the gap, against a mark of 10%), mostly by being shallower, and ordered 87% of clearly different pairs rightly. Its charge transition levels missed 12 by 0.29 eV (15%), the screened hybrid's by 0.27 (14%), and both ordered only 55% rightly. HSE06 had the measured type of doping in 24 of 26 cases, and the site, shape or spin in 10 of 14, some of them measured on thicker crystals, and two hosts' ionisation energies missed by 3% on average. Before doubtful measurements were set aside those were 25 of 29, 10 of 15 and, for three hosts, 6%. No formation energy was checked against a measurement. In r²SCAN+rVV10, and mostly in Mo and W dichalcogenides, a cell about twice as large moved formation energies and levels by 0.02 eV on average (under 1% of the mean energy or gap), though a shallow carrier's can move by 0.2. In that functional VASP repeated 49 formation energies to 0.02 eV on average (0.7% of their mean size), and 99 levels to under 0.01 eV (0.3% of the gap). In 59 cases from across this kind, a search with three times the starts found an HSE06 state that was over 0.1 eV lower (4% of a typical gap) at 10 of 195 charges, by up to 0.85 eV, though at none in a Mo or W dichalcogenide.", "definitions": "A defect counts as named while its guests stay near their sites and no other atom leaves its own by most of a bond. Other defects of the same atoms, such as swaps, weren't searched in full. Charge transition levels are thermodynamic, between the lowest shapes and spins found at each charge, and include the weakly screened energy of charging a sheet in vacuum. Of the band gaps, only the screened hybrid's and G₀W₀'s have that energy too, so a level just beyond another method's edge (a negative depth) can be inside a free sheet's gap. The screened hybrid's depths can be a few tenths of an eV too large, as its gap is mostly wider than G₀W₀'s and lacks spin–orbit coupling. A substrate or a dielectric would narrow the gap, and make donors and acceptors shallower. A carrier spreads over the cell if its mean weight on the outer half of the atoms is over 60% of that on all. A charge that is only such a carrier isn't counted, and a method that doesn't hold a charge has no value for its levels. A defect that is positive at mid-gap acts as a donor, and one that is negative as an acceptor, while a neutral one may still be a deep trap. There two charges are given where a level lies within 0.1 eV, and a neutral defect's spread carrier counts as given up. The screening length is 2π times the in-plane polarisability. One-electron levels are Kohn–Sham eigenvalues above that method's valence band, aligned by the far atoms with no charge correction. They're among the ten bands on either side of the last filled one, less those that spread over the cell. Without spin or spin–orbit coupling each holds two electrons. HSE06's solid reservoirs have r²SCAN+rVV10's cells, which are scaled to its own minimum unless they hold layers, chains or molecules. In a limit that is rich in one of the host's elements, the monolayer sets the other's, and no further compound is considered. A method in which the monolayer is unstable against its elements has no such limits. Heights count from the bent sheet, and nearest atoms are in Å from the defect's middle, with z along the normal. Moments are Hirshfeld's. A small v is a vacancy.", "notes": ["At the charge +2, r²SCAN+rVV10 didn't hold a further hole at the defect.", "In r²SCAN+rVV10 the level to the charge -2 lies well inside the conduction band, and isn't listed."], "host_values": {"lattice_constants_Å": {"HSE06": [3.159], "r²SCAN+rVV10": [3.17], "rev-vdW-DF2": [3.173]}, "bonds_in_HSE06_Å": {"W–S": [2.4]}, "band_gap_eV": {"HSE06": 2.36, "screened hybrid": 2.93, "r²SCAN+rVV10": 1.97, "rev-vdW-DF2": 1.86, "r²SCAN+rVV10 with spin–orbit coupling": 1.71, "G₀W₀ from r²SCAN, on HSE06's structure": 2.7}, "valence_band_from_the_vacuum_eV": {"HSE06": -6.11, "screened hybrid": -6.43, "r²SCAN+rVV10": -5.95, "rev-vdW-DF2": -5.93, "r²SCAN+rVV10 with spin–orbit coupling": -5.72}, "static_screening_length_in_r²SCAN+rVV10_Å": 37.7, "formation_energy_eV_per_formula_unit": {"HSE06": -2.74, "r²SCAN+rVV10": -2.55, "rev-vdW-DF2": -2.49}}, "formation_energy_when_neutral_eV": {"from fcc Ag and α-S": {"HSE06": 3.69, "r²SCAN+rVV10": 3.91, "rev-vdW-DF2": 3.72}, "on the two limits": "They are lower bounds, since a guest's own compounds with the host's elements may form first, which can raise them by several eV.", "W-rich, with Ag from fcc Ag": {"HSE06": 2.32, "r²SCAN+rVV10": 2.64, "rev-vdW-DF2": 2.47}, "S-rich, with Ag from fcc Ag": {"HSE06": 3.69, "r²SCAN+rVV10": 3.91, "rev-vdW-DF2": 3.72}}, "charge_with_the_Fermi_level_at_mid_gap": {"HSE06": "0", "screened hybrid": "0", "r²SCAN+rVV10": "0", "rev-vdW-DF2": "0"}, "charges_stable_within_the_gap": {"HSE06": [1, 0, -1], "screened hybrid": [1, 0, -1]}, "charge_transition_levels": [{"transition": "(+1/0)", "from_the_vacuum_eV": {"HSE06": -5.18, "screened hybrid": -5.2, "r²SCAN+rVV10": -5.2, "rev-vdW-DF2": -5.24, "r²SCAN+rVV10 with spin–orbit coupling": -5.19}, "above_the_valence_band_eV": {"HSE06": 0.94, "screened hybrid": 1.23, "r²SCAN+rVV10": 0.75, "rev-vdW-DF2": 0.69, "r²SCAN+rVV10 with spin–orbit coupling": 0.53}, "below_the_conduction_band_eV": {"HSE06": 1.43, "screened hybrid": 1.7, "r²SCAN+rVV10": 1.22, "rev-vdW-DF2": 1.18, "r²SCAN+rVV10 with spin–orbit coupling": 1.18}}, {"transition": "(0/-1)", "from_the_vacuum_eV": {"HSE06": -4.1, "screened hybrid": -4.12, "r²SCAN+rVV10": -4.12, "rev-vdW-DF2": -4.16, "r²SCAN+rVV10 with spin–orbit coupling": -4.11}, "above_the_valence_band_eV": {"HSE06": 2.01, "screened hybrid": 2.32, "r²SCAN+rVV10": 1.83, "rev-vdW-DF2": 1.77, "r²SCAN+rVV10 with spin–orbit coupling": 1.62}, "below_the_conduction_band_eV": {"HSE06": 0.35, "screened hybrid": 0.61, "r²SCAN+rVV10": 0.14, "rev-vdW-DF2": 0.09, "r²SCAN+rVV10 with spin–orbit coupling": 0.09}}], "agreement_of_the_methods": "HSE06, r²SCAN+rVV10 and rev-vdW-DF2 agree on the sign of the formation energy from the elements, and span 0.22 eV, or 6% of the largest. HSE06, screened hybrid, r²SCAN+rVV10 and rev-vdW-DF2 agree on its charge at mid-gap. From the vacuum, the 4 functionals' (+1/0) levels span 0.06 eV, or 3% of HSE06's gap. From the vacuum, the 4 functionals' (0/-1) levels span 0.06 eV, or 3% of HSE06's gap.", "states": [{"charge": 1, "method": "HSE06", "net_spin_μB": 0, "structure": "One Ag lies 0.64 Å outwards from a site of S, with 3 W at 2.86 Å.", "Bader_charges_e": ["Ag +0.19"], "one_electron_levels_in_the_gap_eV": {"HSE06": ["1.58 (×2): empty, 62% on W, 30% on S, 8% on Ag"], "r²SCAN+rVV10 with spin–orbit coupling": ["0.90 (×2): empty", "1.01 (×2): empty"]}, "charge_correction_eV": 0.86, "nearest_atoms": ["Ag 0.00 0.00 2.16", "W 0.00 -1.79 -0.06", "W 1.55 0.89 -0.06", "W -1.55 0.90 -0.06", "S 1.55 2.69 1.53", "S -1.55 2.69 1.53", "S 3.10 -0.01 1.53", "S -3.11 -0.01 1.53", "S -1.56 -2.69 1.53", "S 1.56 -2.69 1.53", "S 0.00 0.00 -1.62"]}, {"charge": 0, "method": "HSE06", "net_spin_μB": 1, "structure": "One Ag lies 0.60 Å outwards from a site of S, with 3 W at 2.82, 2.84 and 2.87 Å.", "largest_moments_μB": ["W 0.43", "W 0.26", "Ag 0.07"], "Bader_charges_e": ["Ag +0.17"], "one_electron_levels_in_the_gap_eV": {"HSE06": ["1.03: up, filled, 62% on W, 29% on S, 8% on Ag", "1.91: up, empty, 63% on W, 28% on S, 8% on Ag", "2.03 (×2): down, empty, 62% on W, 30% on S, 8% on Ag"], "r²SCAN+rVV10 with spin–orbit coupling": ["0.86: filled", "1.28: empty", "1.31: empty", "1.42: empty"]}, "nearest_atoms": ["Ag 0.00 0.00 2.12", "W -0.04 -1.81 -0.04", "W -1.61 0.82 -0.07", "W 1.60 0.86 -0.10", "S -1.57 2.63 1.52", "S 1.54 -2.70 1.53", "S 1.55 2.64 1.51", "S -1.60 -2.72 1.54", "S 3.11 -0.04 1.52", "S -3.15 -0.06 1.54", "S -0.01 -0.03 -1.62"]}, {"charge": -1, "method": "HSE06", "net_spin_μB": 2, "structure": "One Ag lies 0.56 Å outwards from a site of S, with 3 W at 2.84 Å.", "largest_moments_μB": ["W 0.50", "W 0.50", "W 0.50", "Ag 0.14"], "Bader_charges_e": ["Ag +0.13"], "one_electron_levels_in_the_gap_eV": {"HSE06": ["1.33 (×2): up, filled, 63% on W, 28% on S, 9% on Ag", "0.03: down, filled, 57% on W, 42% on S"], "r²SCAN+rVV10 with spin–orbit coupling": ["1.12: filled", "1.23: filled", "1.67: empty"]}, "charge_correction_eV": 0.73, "nearest_atoms": ["Ag 0.00 0.00 2.08", "W -1.60 0.92 -0.07", "W 0.00 -1.84 -0.07", "W 1.59 0.92 -0.07", "S -3.12 0.00 1.53", "S -1.56 2.70 1.53", "S 1.56 -2.70 1.53", "S 3.12 0.00 1.53", "S 1.56 2.70 1.53", "S -1.56 -2.70 1.53", "S 0.00 0.00 -1.59"], "next_states_found": [{"higher_by_eV": {"HSE06": 0.13}, "net_spin_μB": 0, "structure": "One Ag lies 0.56 Å outwards and 0.06 Å sideways from a site of S, with 3 W at 2.84 Å. Its moments are opposed (a broken-symmetry state), so this isn't a true gap between multiplets."}]}], "run_times": ["r²SCAN+rVV10 single point in our DFT code (48 atoms): 13 s on 4 vCPUs (AMD EPYC).", "r²SCAN+rVV10 rough relaxations of the search, up to eight in turn, in our DFT code, 14 runs (48 atoms): 27 to 2,171 s each on 4 vCPUs (AMD EPYC, Intel Xeon).", "relaxations with a learned potential, and not DFT (48 atoms): 4 s on one shared H100.", "relaxations with the learned potential PET-MAD, and not DFT (48 atoms): 72 s on 16 vCPUs (AMD EPYC).", "r²SCAN+rVV10 single point in our DFT code, 5 runs (108 atoms): 21 to 75 s each on 16 vCPUs (AMD EPYC, Intel Xeon).", "r²SCAN+rVV10 relaxation in our DFT code, 7 runs (108 atoms): 43 to 202 s each on 16 vCPUs (AMD EPYC, Intel Xeon).", "HSE06 single point in our DFT code (108 atoms): 15 s on one H200.", "HSE06 relaxation in our DFT code, 5 runs (108 atoms): 11 to 21 s each on one H200.", "HSE06 search for a lower electronic state in our DFT code, 3 runs (108 atoms): 27 to 32 s each on one H200.", "r²SCAN+rVV10 search for a lower electronic state in our DFT code, 4 runs (108 atoms): 139 to 452 s each on 16 vCPUs (AMD EPYC, Intel Xeon).", "screened hybrid single point in our DFT code (108 atoms): 20 s on one H200.", "screened hybrid single point with a search for a lower electronic state in our DFT code, 3 runs (108 atoms): 27 to 74 s each on one H200.", "rev-vdW-DF2 single point in our DFT code (108 atoms): 19 s on 16 vCPUs (AMD EPYC).", "rev-vdW-DF2 relaxation with a search for a lower electronic state in our DFT code, 3 runs (108 atoms): 37 to 155 s each on 16 vCPUs (AMD EPYC, Intel Xeon).", "r²SCAN+rVV10 spin–orbit single point in our DFT code (108 atoms): 9 s on one H200.", "r²SCAN+rVV10 spin–orbit single point with a search for a lower electronic state in our DFT code, 3 runs (108 atoms): 13 to 69 s each on one H200."]}